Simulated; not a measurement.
{"property": "XPS core-level shifts at a defect", "host": "β-Ga₂O₃", "formula": "Ga2O3", "space_group": "C2/m", "defect": "F on a site of O next to Sn on a site of Ga", "symbol": "F_O–Sn_Ga(0)", "charge": 0, "series": ["Core-level shifts of F in β-Ga₂O₃", "Core-level shifts of Sn in β-Ga₂O₃", "Core-level shifts of the host's atoms around a guest on a site of O next to Sn on a site of Ga in β-Ga₂O₃"], "method": "Every value is calculated by DFT, and not measured, in the plane-wave PAW program VASP 6.6.1. The cell has 170 sites, on a lattice from r²SCAN in our DFT code, with one mean-value k-point, a cutoff of 410 eV, a finer grid for the density than usual and the PAW files F, Ga_d_GW, O and Sn_d. The start is the lowest state of this charge in an earlier search of many sites, shapes and spins, in r²SCAN and HSE06. Its relaxation is in the meta-GGA r²SCAN, as a closed shell. That state's bonds, charges and core levels are used to choose at most three atoms, within 5.5 Å of the defect. On that structure, r²SCAN, the screened hybrid HSE06 and the GGA PBEsol give each one's binding energy as the difference of two total energies (ΔSCF), without and with a whole core hole. Its electron leaves the cell, the valence electrons relax, and the atoms and the other core electrons are held. The hole has no spin, and there is no spin–orbit coupling. Such an energy holds a constant of the PAW file, so only its shift is given, from a reference in the same supercell. Our own code aligns each cell with the perfect one by its far atoms' core levels, and takes out the potential of a charged defect's images, as Kumagai and Oba's point charges (Phys. Rev. B 89, 195205) in the crystal's calculated static permittivity. Bader charges are from critic2, with the smooth valence density summed in the whole density's basins, so they can differ from all-electron ones. The warm-ups start from neutral atoms' density, which in a charged cell draws a harmless warning from VASP's mixer (BRMIX).", "definitions": "A positive shift is to a higher binding energy. It's that between two peaks of one sample, with one Fermi level, in the limit of few defects. A defect that moves the Fermi level also moves all the peaks together, which isn't counted. A charged defect's own potential is counted, with no screening by free carriers or by a nearby defect of the other sign. The initial-state part is from the Kohn–Sham core level in the ground state, and the screening part is the rest, which is negative where the electrons screen the hole better than at the reference. The final state is the one that an SCF with a closed shell reached, and there are no satellites, widths or intensities. Few atoms lie beside a dilute defect, so a shift doesn't show that its peak could be seen. A small v is a vacancy.", "lab_check": "This method missed its lab check, whose mark was a mean miss of 25%. On 36 shifts of a host's atom with one or two known bonds changed, r²SCAN's mean miss was 0.63 eV, or 56% of the measured shifts' mean size (59% in HSE06 and 52% in PBEsol). Of the 34 that were measured at 0.3 eV or more, it gave 33 the right sign and 1 almost no shift, but it gave the smaller shift of Si–H in silicon the wrong sign. All are lines of O, C, Si, Ge or As, so no metal's line was checked, and none was measured at a lone defect in a bulk crystal. They are of the same bond at a surface, at an interface or in a film, where its strain, screening and charge differ. Our shift was too large in 13 of the 14 where our defect was charged (mostly O–H), and too small in 15 of the 22 where it was neutral. On 6 shifts between two forms of a guest, mostly in heavily doped or implanted samples, r²SCAN's mean miss was 2.55 eV (89%), with every sign right. Most of that miss is from two shifts in SiO₂ between forms of opposite charge, which it made about 2.5 times too large.", "known_error": "In our tests in r²SCAN, a cell about twice as large moved 35 shifts at 16 charged defects by a mean 0.02 eV (1.5% of their mean size) and at most 0.08, and 12 shifts at 6 neutral ones by a mean 0.04 eV (6%) and at most 0.15, at a deep defect in silicon. A cutoff of 600 eV with harder PAW files for the light elements moved 20 shifts by a mean 0.01 eV (0.7%). Like atoms' core levels in the perfect cells differ by up to 0.04 eV, and mostly by under 0.01, so a shift of under 0.1 eV means little. Searching 61 defects again, with three times the random moves, found a lower state at 7 of their 183 stable charges (4%).", "lines": [{"line": "F 1s", "atom": "F1", "which": "the defect's own F", "neighbours_in_r²SCAN": "2 Ga at 1.90 to 2.02 Å and 2 O at 2.45 to 2.47 Å", "Bader_charge_in_r²SCAN_e": -0.81, "against": "the line of F_O(+1) in the same crystal", "shift_eV": {"r²SCAN": -1.58, "HSE06": -1.62, "PBEsol": -1.38}, "agreement_between_methods": "The three methods agree on the sign. They span 0.24 eV, or 16% of their mean size.", "parts_in_r²SCAN_eV": {"initial_state": -1.31, "screening": -0.27}, "alignment_and_images_included_in_r²SCAN_eV": -0.19, "reference_sites_in_r²SCAN": [{"neighbours": "3 Ga at 1.93 to 2.18 Å", "Bader_charge_e": -0.79}]}, {"line": "Sn 3d", "atom": "Sn2", "which": "the defect's own Sn", "neighbours_in_r²SCAN": "5 O at 2.12 to 2.37 Å and 1 F at 2.70 Å", "Bader_charge_in_r²SCAN_e": 1.59, "against": "the line of Sn_Ga(+1) in the same crystal", "shift_eV": {"r²SCAN": -1.7, "HSE06": -1.76, "PBEsol": -1.57}, "agreement_between_methods": "The three methods agree on the sign. They span 0.19 eV, or 11% of their mean size.", "parts_in_r²SCAN_eV": {"initial_state": -1.17, "screening": -0.53}, "alignment_and_images_included_in_r²SCAN_eV": -0.28, "reference_sites_in_r²SCAN": [{"neighbours": "6 O at 2.02 to 2.10 Å", "Bader_charge_e": 2.56}]}, {"line": "O 1s", "atom": "O6", "which": "the O whose bonds the defect changes most, or one of several such, which is on or near a site of its own, 2.1 Å from the nearest part of the defect", "neighbours_in_r²SCAN": "2 Ga at 1.82 to 1.83 Å and 1 Sn at 2.13 Å", "Bader_charge_in_r²SCAN_e": -1.31, "against": "the line of O on the same kind of site in the perfect crystal", "shift_eV": {"r²SCAN": -0.44, "HSE06": -0.49, "PBEsol": -0.39}, "shift_from_the_mean_line_of_all_its_sites_eV": {"r²SCAN": -0.32, "HSE06": -0.36, "PBEsol": -0.28}, "agreement_between_methods": "The three methods agree on the sign. They span 0.10 eV, or 23% of their mean size.", "parts_in_r²SCAN_eV": {"initial_state": -0.22, "screening": -0.22}, "alignment_and_images_included_in_r²SCAN_eV": 0.1, "reference_sites_in_r²SCAN": [{"share": 0.33, "neighbours": "4 Ga at 1.87 to 2.08 Å", "Bader_charge_e": -1.31, "shift_from_the_mean_eV": 0.1}, {"is_this_atom's": true, "share": 0.33, "neighbours": "3 Ga at 1.84 to 1.94 Å", "Bader_charge_e": -1.3, "shift_from_the_mean_eV": 0.12}, {"share": 0.33, "neighbours": "3 Ga at 1.84 to 1.94 Å", "Bader_charge_e": -1.3, "shift_from_the_mean_eV": -0.22}]}], "structure_in_r²SCAN": {"shape": "One F lies 0.95 Å from a 3-fold site of O, with 2 Ga at 1.90 to 2.02 Å and 2 O at 2.45 to 2.47 Å. One Sn lies on a 6-fold site of Ga, with 5 O at 2.12 to 2.37 Å and 1 F at 2.70 Å. Those two atoms are 2.70 Å apart. The site of O that holds F is of kind 3 of 3, which has 3 Ga at 1.84 to 1.94 Å in the perfect crystal. The site of Ga that holds Sn is of kind 2 of 2, which has 6 O at 1.94 to 2.07 Å in the perfect crystal.", "largest_force_eV_per_Å": 0.02, "triplet_above_the_closed_shell_at_this_structure_and_k_point_eV": 1.89, "nearest_and_most_shifted_atoms": {"columns": "atom, x, y and z (Å from the defect's middle), Bader charge (e), and initial-state shift (eV; F 1s, Ga 2p, O 1s and Sn 3d) from its own site in the perfect crystal, or for one of the defect's own atoms from its reference", "rows": ["F1 0.371 -1.143 -0.617 -0.81 -1.31", "Sn2 -0.371 1.143 0.617 +1.59 -1.17", "Ga3 -0.525 -0.322 -2.077 +1.86 +0.50", "Ga4 -0.398 -2.038 1.027 +2.00 +0.34", "O5 0.038 2.973 -0.362 -1.30 -0.11", "O6 -2.502 1.233 0.616 -1.31 -0.22", "O7 1.618 1.164 1.647 -1.31 -0.03", "O8 -0.543 2.680 2.248 -1.31 +0.11", "O9 -0.523 -0.488 2.325 -1.31 +0.05", "O10 -0.070 -3.519 -0.195 -1.29 -0.13", "O11 2.553 -1.903 -1.503 -1.29 -0.22", "O12 1.521 -1.924 1.609 -1.30 +0.05", "O13 -1.512 -1.858 -2.318 -1.29 +0.02", "Ga14 -0.494 -3.371 -1.978 +1.92 +0.05", "Ga15 2.857 -1.903 0.299 +1.92 +0.02", "O16 0.847 -0.342 -3.330 -1.31 +0.06", "O17 -2.263 -1.847 0.541 -1.30 +0.24", "O18 -1.516 1.215 -2.301 -1.29 +0.34", "O19 -0.553 -3.462 2.369 -1.31 +0.12"]}, "references": {"F_O(+1)": "One F lies on a 3-fold site of O, with 3 Ga at 1.93 to 2.18 Å. The site of O that holds F is of kind 3 of 3, which has 3 Ga at 1.84 to 1.94 Å in the perfect crystal.", "Sn_Ga(+1)": "One Sn lies on a 6-fold site of Ga, with 6 O at 2.02 to 2.10 Å. The site of Ga that holds Sn is of kind 2 of 2, which has 6 O at 1.94 to 2.07 Å in the perfect crystal."}, "primitive_cell_Å": ["0.0000 3.0398 0.0000", "-1.3888 0.0000 5.6410", "6.1283 -1.5199 0.0022"], "supercell_matrix": [[-2, -2, -1], [-4, 1, 0], [1, -1, -2]], "nearest_image_Å": 12.6}, "run_times": ["r²SCAN relaxation in VASP, with core levels and a triplet's single point, 3 runs (170 atoms): 1,281 to 7,904 s each on 16 vCPUs (AMD EPYC, Intel Xeon).", "r²SCAN relaxation of the perfect cell in VASP, with core levels (170 atoms): 1,010 s on 16 vCPUs (AMD EPYC).", "r²SCAN single point in VASP, and its Bader charges in critic2, 4 runs (170 atoms): 459 to 833 s each on 16 vCPUs (AMD EPYC, Intel Xeon).", "r²SCAN single points without a core hole and with each, in VASP, from a semilocal warm-up, 4 runs (170 atoms): 901 to 1,824 s each on 16 vCPUs (AMD EPYC).", "HSE06 single point without a core hole, in VASP, from a semilocal warm-up, 4 runs (170 atoms): 2,408 to 3,803 s each on 16 vCPUs (AMD EPYC, Intel Xeon).", "HSE06 single point with a core hole, in VASP, from a semilocal warm-up, 8 runs (170 atoms): 2,590 to 3,649 s each on 16 vCPUs (AMD EPYC, Intel Xeon).", "PBEsol single points without a core hole and with each, in VASP, from a semilocal warm-up, 4 runs (170 atoms): 577 to 1,380 s each on 16 vCPUs (AMD EPYC, Intel Xeon).", "PBEsol single point without a core hole, in VASP, from a semilocal warm-up (170 atoms): 371 s on 16 vCPUs (AMD EPYC)."]}